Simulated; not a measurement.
{"formula": "BiTeI", "space_group": "P3m1", "property": "surface energy and band edges", "of": {"face": "(0 0 0 1)", "terminations": ["I, with Bi at 2.10 Å beneath it as cut", "Te, with Bi at 1.70 Å beneath it as cut"]}, "method": {"name": "r²SCAN+rVV10 on a slab", "program": "dft"}, "notes": ["The cut breaks no bond between nearest neighbours.", "The slab's two sides differ, so its energy and stress are their means, and any pair of numbers is in the order of the terminations.", "The slab is bare and stoichiometric. A learned potential (PET-OMat) chose its cut.", "The values leave out spin–orbit coupling.", "The remaining notes are on the crystal's structure and ground state.", "The ground state's two gaps alone don't show whether spin–orbit coupling has inverted the bands.", "Without spin–orbit coupling, the gap in r²SCAN+rVV10 of a compound of Pb, Bi or Po can be far wider than the real one, as it is in PbTe and Bi₂Te₃.", "With spin–orbit coupling a gap in r²SCAN+rVV10 is usually too narrow, unless the bands are inverted, so it needn't be nearer the real one than the gap without."], "caution": "Some of these results are doubtful; see the notes after them.", "values": {"mean_surface_energy_J_per_m2": null, "ionisation_energy_eV": null, "electron_affinity_eV": null}, "structure": {"cell": {"a": 4.357, "c": 7.012}, "sites": [["Bi", "1a", 0, 0, 0], ["Te", "1b", "1/3", "2/3", 0.2426], ["I", "1c", "2/3", "1/3", 0.7005]], "relaxed_in": "r²SCAN+rVV10", "starting_structure": "a calculated one from the Materials Project", "slab": {"atoms": 9, "thickness_A": 21.0, "surface_cell": {"a": 4.36, "b": 4.36, "gamma": 120.0}}}, "ground_state": {"method": "r²SCAN+rVV10", "program": "dft", "energy_above_hull_meV_per_atom": 0, "magnetic_order": "none"}, "notes_on_the_results": {"notes": ["As cut, the slab has an electric field inside, from a polar cut or from charge that passes between its sides, and it wasn't relaxed. Another termination of this face needn't have one. Such a field tilts a slab's levels, and makes its energy depend on its thickness. So its figures are unreliable, and none is given as a value."], "on_the_method": {"known_error": "None applies, since it gives no value."}}, "run_times": {"this_property": ["The learned potential PET-OMat, first guess at the structure, which DFT may not use (3 atoms): 8 s on 4 vCPUs (AMD EPYC).", "The learned potential PET-OMat, screening and relaxations of candidate slabs (at most 128 atoms, 12 faces): 88 s on 16 vCPUs (AMD EPYC).", "r²SCAN+rVV10 single point, 2 runs: 8 s (3 atoms, 100 k-points) and 15 s (9 atoms, 25 k-points, cell with vacuum) on 4 vCPUs (Intel Xeon).", "r²SCAN+rVV10 single point with band energies, 2 runs (3 atoms, bands at 1 k-point): 7 s (75 k-points) and 9 s (144 k-points) on 4 vCPUs (Intel Xeon).", "HSE06 single point with band energies (3 atoms, 144 k-points, bands at 1 k-point): 19 s on 16 vCPUs (Intel Xeon).", "Together these used 32 vCPU-minutes."]}}